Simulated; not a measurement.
{"formula": "RhSnSbO6", "space_group": "P4_2nm", "property": "electronic permittivity and Born charges", "method": {"name": "HSE06 perturbation theory, with the ions held, on the structure from r²SCAN", "program": "dft", "known_error": "In our tests of HSE06 on 19 crystals without moments, the electronic permittivity was typically 2% from the measured one, and at worst 35% too low."}, "notes": ["The indices and the reflectance, at normal incidence, hold well below the gap and above the vibrations, and the polarisability is by Clausius and Mossotti's relation. A single permittivity is a mean over directions, and the single index and the reflectance follow from the mean electronic permittivity. The principal indices are listed lowest first, and the birefringence is their spread.", "Tensors have x along a and y in the plane of a and b, and a Born tensor is that of the atom at its site's listed position, with a row for each direction of the field. An element's sites are numbered in the structure's order.", "The structure's stability wasn't tested in HSE06.", "The values leave out spin–orbit coupling.", "The remaining notes are on the crystal's structure and ground state.", "In our tests on compounds of Rh, Ir, Pd, Pt or Au with oxygen or a halogen, the gap in r²SCAN was typically 30 to 50% narrower than HSE06's, which may itself be too wide."], "caution": "Some of these results are doubtful; see the notes after them.", "values": {"electronic_permittivity": 4.8, "refractive_index": 2.19, "principal_refractive_indices": [2.125, 2.125, 2.315], "birefringence": 0.191, "reflectance_below_the_gap": 0.139, "electronic_polarisability_Å3_per_formula_unit": 13.8, "electronic_permittivity_tensor": [[4.51, 0, 0], [0, 4.51, 0], [0, 0, 5.36]], "born_charges_e": [{"site": "Rh", "mean": 2.68, "tensor": [[2.46, -0.79, 0], [-0.79, 2.46, 0], [0, 0, 3.13]]}, {"site": "Sn", "mean": 4.48, "tensor": [[4.34, -0.55, 0], [-0.55, 4.34, 0], [0, 0, 4.74]]}, {"site": "Sb", "mean": 5.15, "tensor": [[5.05, -0.72, 0], [-0.72, 5.05, 0], [0, 0, 5.35]]}, {"site": "O1", "mean": -2.01, "tensor": [[-1.83, -0.7, 0.14], [-0.7, -1.83, 0.14], [0.23, 0.23, -2.38]]}, {"site": "O2", "mean": -2.08, "tensor": [[-2.13, -1.02, 0.13], [-1.02, -2.13, 0.13], [0.05, 0.05, -1.98]]}, {"site": "O3", "mean": -2.06, "tensor": [[-1.96, -0.85, -0.15], [-0.85, -1.96, -0.15], [-0.33, -0.33, -2.25]]}]}, "structure": {"cell": {"a": 4.673, "c": 9.451}, "sites": [["Rh", "2a", 0, 0, 0], ["Sn", "2a", 0, 0, 0.3331], ["Sb", "2a", 0, 0, 0.6657], ["O", "4c", 0.1891, 0.1891, 0.8299], ["O", "4c", 0.193, 0.193, 0.5037], ["O", "4c", 0.1972, 0.1972, 0.1659]], "relaxed_in": "r²SCAN", "starting_structure": "a calculated one from the Alexandria database"}, "ground_state": {"method": "r²SCAN", "program": "dft", "energy_above_hull_meV_per_atom": 2, "magnetic_order": "none"}, "notes_on_the_results": {"notes": ["Where the gap without exact exchange is narrow or closed, as it is here, HSE06's electronic permittivity can be far off."]}, "run_times": {"this_property": ["HSE06 single point (18 atoms, 75 k-points): 53 s on 16 vCPUs (Intel Xeon).", "HSE06 DFPT permittivity and Born charges with their ground state (18 atoms, 75 k-points, further k-points of its own for the field's response): 1.8 min on 32 vCPUs (Intel Xeon).", "Together these used 73 vCPU-minutes."]}}